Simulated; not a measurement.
{"formula": "SrCuScTe3", "space_group": "P2_1/m", "property": "spin–orbit splittings at the band edges", "method": {"name": "r²SCAN with spin–orbit coupling", "program": "dft", "known_error": "In our tests on 11 semiconductors with no atom heavier than tellurium, r²SCAN's split-off energies were typically 5% under the measured ones (in Carrier and Wei, arXiv:cond-mat/0403409), while its gaps are usually too narrow, and its spin splittings have had only one test against measurement (Sakano et al., arXiv:1205.3005)."}, "notes": ["The bands, and so the gap, were made self-consistent with spin–orbit coupling, with no atom moved.", "The crystal has an inversion, which with time reversal keeps every level twofold, so no band's spins are split.", "Coordinates of k are in the reciprocal axes of the conventional cell.", "The remaining notes are on the crystal's structure and ground state.", "r²SCAN+rVV10 puts Cu's and Ag's filled d levels too high, so such a compound's gap is typically 0.6 to 1.1 eV too narrow, and can close."], "caution": "Some of these results are doubtful; see the notes after them.", "structure": {"cell": {"a": 8.758, "b": 4.228, "c": 9.544, "beta": 104.71}, "sites": [["Sr", "2e", 0.1927, 0.25, 0.2511], ["Cu", "2e", 0.0728, 0.25, 0.5781], ["Sc", "2e", 0.6751, 0.25, 0.1606], ["Te", "2e", 0.1039, 0.25, 0.8647], ["Te", "2e", 0.5575, 0.25, 0.8408], ["Te", "2e", 0.7626, 0.25, 0.472]], "relaxed_in": "r²SCAN+rVV10", "starting_structure": "a calculated one from the Alexandria database"}, "values": {"r²SCAN_gap_without_the_coupling_eV": 0.38, "r²SCAN_gap_with_the_coupling_eV": 0.28, "valence_top_at": "Γ", "conduction_bottom_at": "near k = (0, 0, 0.17)", "valence_spin_splitting_meV": 0, "valence_spin_splitting_coefficient_α_eV_Å": 0, "conduction_spin_splitting_meV": 0, "conduction_spin_splitting_coefficient_α_eV_Å": 0}, "ground_state": {"method": "r²SCAN+rVV10", "program": "dft", "energy_above_hull_meV_per_atom": 0, "magnetic_order": "none"}, "notes_on_the_results": {"notes": ["Without the coupling, the valence edge at Γ has three levels within 609 meV. With it, the second pair of levels there lies 304 meV lower than the first, and the third 771 meV lower. The closest fit to one threefold level has a split-off energy of 425 meV. That doesn't count as a value, since levels so far apart may be unrelated, and fit by chance.", "Without the coupling, the conduction edge isn't a threefold level that lies clear of the other bands, so it gets no split-off energy."]}, "run_times": {"this_property": ["r²SCAN single point, 2 runs (12 atoms): 13 s (30 k-points) and 23 s (120 k-points) on 4 vCPUs (AMD EPYC).", "r²SCAN single point with band energies (12 atoms, 72 k-points, bands at 136 k-points): 15 s on 16 vCPUs (AMD EPYC).", "r²SCAN single point with band energies (12 atoms, 72 k-points, bands at 5 k-points): 17 s on 4 vCPUs (AMD EPYC).", "r²SCAN+SOC single point with band energies (12 atoms, 48 k-points, with a search for the band edges over many further k-points): 21 s on 16 vCPUs (AMD EPYC).", "Together these used 13 vCPU-minutes."]}}